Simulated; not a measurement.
{"formula": "V2MoSn", "space_group": "P4/mmm", "property": "electric field gradients and quadrupole couplings", "method": {"name": "r²SCAN", "program": "dft", "known_error": "In our tests on 74 crystals, none a known magnet or with a U, 83 quadrupole couplings lay typically 10% from the measured ones, but small ones can be far off, and in four salts with nearly degenerate d orbitals Fe's Mössbauer splittings were mostly 1.6 to 3 times too large."}, "notes": ["The gradients are for atoms at rest. Vzz is the tensor's principal value of largest size. A coupling is the size of eQVzz/h, for the isotope's tabulated quadrupole moment Q (Stone, IAEA, INDC(NDS)-0833, 2021).", "Spin–orbit coupling is left out, which can move the gradients at and beside Sn. In our tests it moved some heavy elements' by next to nothing, and Bi's in Bi₂Se₃ by over half.", "The gradients are those of the magnetic state, whose order, uneven filling of the orbitals or slight distortion can give a site a gradient or an asymmetry that the structure's symmetry forbids. Where it makes a site's atoms differ, the largest is given. An NQR line leaves out the hyperfine field of that order, which would split it.", "The remaining notes are on the crystal's structure and ground state.", "r²SCAN puts grey tin, the reference for Sn, about 0.1 eV per atom too far below white tin, the metal (against the real difference in Mehl et al., arXiv:2010.07168). So a metal's formation energy can be about 0.1 eV too high for each Sn atom, as our fit to measured intermetallics also finds, with a wide scatter. That changes its energy above the hull only where elemental Sn is a competing phase."], "caution": "Some of these results are doubtful; see the notes after them.", "structure": {"cell": {"a": 3.287, "c": 5.83}, "sites": [["V", "2g", 0, 0, 0.2223], ["Mo", "1c", 0.5, 0.5, 0], ["Sn", "1d", 0.5, 0.5, 0.5]], "relaxed_in": "r²SCAN", "starting_structure": "a calculated one from the Alexandria database"}, "values": {"sites": {"V": {"Vzz_1e21_V_per_m2": -3.06, "asymmetry": 0.0, "Vzz_axis": "along c (towards a neighbouring V)", "isotope": "51V", "quadrupole_coupling_size_MHz": 3.85, "highest_NQR_line_MHz": 0.825}, "Mo": {"Vzz_1e21_V_per_m2": 10.5, "asymmetry": 0.0, "isotope": "95Mo", "quadrupole_coupling_size_MHz": 5.59, "highest_NQR_line_MHz": 1.68}, "Sn": {"Vzz_1e21_V_per_m2": -10.2, "asymmetry": 0.0}}}, "ground_state": {"method": "r²SCAN", "program": "dft", "energy_above_hull_meV_per_atom": 107, "magnetic_order": "ferromagnetic", "kind_of_order_is_decided_in_this_method": false}, "notes_on_the_results": {"notes": ["By Löwdin's projections, V's d orbitals hold 3.98 electrons, and dxy + dx²−y² − (dxz + dyz)/2 − dz² is −0.11, with z along the axis of Vzz. These counts move charge from anions to cations, so they compare only between sites with like neighbours, and to about 0.03 electron. A positive imbalance makes Vzz more positive, but uneven p orbitals, which aren't counted, often outweigh it.", "At Mo and Sn, a coarser mesh of k-points may change the gradient by up to a quarter, or by 0.04 × 10²¹ V/m² where it is small.", "The remaining notes are on the crystal's structure and ground state.", "The magnetic order is undecided, since the lowest states are too close to rank with confidence. DFT often gives a metal weak moments that the real one lacks, so this one's may not be real."]}, "run_times": {"this_property": ["r²SCAN single point with electric field gradients, 2 runs (4 atoms, spin-polarised): 35 s (6,084 k-points) and 47 s (16,128 k-points) on 16 vCPUs (AMD EPYC).", "r²SCAN single point (4 atoms, 3,136 k-points, spin-polarised): 3.5 min on 4 vCPUs (Intel Xeon).", "Together these used 36 vCPU-minutes."]}}